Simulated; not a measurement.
{"series": "On surfaces of ZnF₂, TiCl₄ hands one Cl to a metal atom, and leaves with one of the surface's halogen atoms", "what_changes": "the face or the site", "about": "These values are gathered from the members' own records, and the series may have further members that aren't given here. A pair of members is compared in the methods that have both. The methods disagree on it if two put it in opposite orders, each by more than any stated margin, and it's otherwise too close to tell if one is within that margin. Signs are counted likewise. A percentage is null where the mean size is within the margin. Agreement between methods doesn't show that they're right.", "quantities": [{"quantity": "the adsorption energy, in eV", "methods_and_checks": ["A model of a step in thermal atomic layer etching. Materials and reagents are varied systematically, so this pair needn't be a known or workable etch. A star marks what is bound to the surface. Each gas is the one written molecule, though some would condense or form dimers, as those of Al and Ga do strongly. Plane-wave PAW DFT on slabs in the DFT code, with no zero-point terms. A learned potential proposed the structures, r²SCAN+rVV10 converged them, and any other method is a single point on those. This sort missed our check against the temperatures at which chlorosilanes begin to exchange Cl for F on fluoride powders, which tests only an order. Over 14 cases, the path's highest point over the free reagent in r²SCAN+rVV10 put 16 of 22 like pairs (73%) in the measured order, where the mark was 75% and chance gives 50%. No other reagent or sort of surface was tested. Si(CH₃)₄, which doesn't react, lay above SiCl₄ on 5 of the 5 fluorides that have both values, where the mark was 5 of 6. No single step's measured barrier was found. RPBE has no dispersion term, so can put a state that dispersion binds, as it does a large adsorbed molecule, far too high. The methods' agreement is therefore also counted without it. A search with twice the effort and another seed led DFT to a highest saddle or a product over 0.1 eV lower in 8 of 28 repeated cases (by up to 1.19 eV), and to another sort of outcome in 3. On bare oxides alone, it found a lower one in 4 of 7. "], "members": [{"member": "ZnF₂(110)", "note": "F* + TiCl₄ → Cl* + TiFCl₃. The gas is bound as an adduct, by its Ti to the surface's F. Its own record lists a doubt.", "r²SCAN+rVV10": -1.55, "HSE06-D3(BJ)": -1.44, "rev-vdW-DF2": -1.15, "RPBE": 0.17, "ωB97M-V": -1.55}, {"member": "ZnF₂(110) with one added ZnF₂ unit", "note": "F* + TiCl₄ → Cl* + TiFCl₃. The gas is bound as an adduct, by its Ti to the surface's F. Its own record lists a doubt.", "r²SCAN+rVV10": -1.76, "HSE06-D3(BJ)": -1.74, "rev-vdW-DF2": -1.45, "RPBE": -0.47, "ωB97M-V": -1.68}], "agreement": {"margin": 0.03, "all methods but RPBE": {"on_each_member's_sign": {"agree": 2, "disagree": 0}, "on_each_pair's_order": {"agree": 1, "disagree": 0}}, "all methods": {"on_each_member's_sign": {"agree": 1, "disagree": 1}, "on_each_pair's_order": {"agree": 1, "disagree": 0}}, "HSE06-D3(BJ) against r²SCAN+rVV10": {"on_each_member's_sign": {"agree": 2, "disagree": 0}, "on_each_pair's_order": {"agree": 1, "disagree": 0}, "mean_difference": 0.065, "mean_absolute_difference_as_percent_of_the_mean_size": 3.9, "mean_absolute_difference_in_changes_between_members_as_percent_of_their_mean_size": 42.9}, "rev-vdW-DF2 against r²SCAN+rVV10": {"on_each_member's_sign": {"agree": 2, "disagree": 0}, "on_each_pair's_order": {"agree": 1, "disagree": 0}, "mean_difference": 0.355, "mean_absolute_difference_as_percent_of_the_mean_size": 21.5, "mean_absolute_difference_in_changes_between_members_as_percent_of_their_mean_size": 42.9}, "ωB97M-V against r²SCAN+rVV10": {"on_each_member's_sign": {"agree": 2, "disagree": 0}, "on_each_pair's_order": {"agree": 1, "disagree": 0}, "mean_difference": 0.04, "mean_absolute_difference_as_percent_of_the_mean_size": 2.4, "mean_absolute_difference_in_changes_between_members_as_percent_of_their_mean_size": 38.1}, "RPBE against r²SCAN+rVV10": {"on_each_member's_sign": {"agree": 1, "disagree": 1}, "on_each_pair's_order": {"agree": 1, "disagree": 0}, "mean_difference": 1.5, "mean_absolute_difference_as_percent_of_the_mean_size": 90.9, "mean_absolute_difference_in_changes_between_members_as_percent_of_their_mean_size": 204.8}}}, {"quantity": "the reaction energy, in eV", "methods_and_checks": ["A model of a step in thermal atomic layer etching. Materials and reagents are varied systematically, so this pair needn't be a known or workable etch. A star marks what is bound to the surface. Each gas is the one written molecule, though some would condense or form dimers, as those of Al and Ga do strongly. Plane-wave PAW DFT on slabs in the DFT code, with no zero-point terms. A learned potential proposed the structures, r²SCAN+rVV10 converged them, and any other method is a single point on those. This sort missed our check against the temperatures at which chlorosilanes begin to exchange Cl for F on fluoride powders, which tests only an order. Over 14 cases, the path's highest point over the free reagent in r²SCAN+rVV10 put 16 of 22 like pairs (73%) in the measured order, where the mark was 75% and chance gives 50%. No other reagent or sort of surface was tested. Si(CH₃)₄, which doesn't react, lay above SiCl₄ on 5 of the 5 fluorides that have both values, where the mark was 5 of 6. No single step's measured barrier was found. RPBE has no dispersion term, so can put a state that dispersion binds, as it does a large adsorbed molecule, far too high. The methods' agreement is therefore also counted without it. A search with twice the effort and another seed led DFT to a highest saddle or a product over 0.1 eV lower in 8 of 28 repeated cases (by up to 1.19 eV), and to another sort of outcome in 3. On bare oxides alone, it found a lower one in 4 of 7. "], "members": [{"member": "ZnF₂(110)", "note": "F* + TiCl₄ → Cl* + TiFCl₃. The surface after is in the lowest form that was found with the ligand on that atom, and not the path's own. Its own record lists a doubt.", "r²SCAN+rVV10": -0.47, "rev-vdW-DF2": -0.49, "RPBE": -0.33, "HSE06-D3(BJ)": -0.44, "ωB97M-V": -0.53}, {"member": "ZnF₂(110) with one added ZnF₂ unit", "note": "F* + TiCl₄ → Cl* + TiFCl₃. The surface after is in the lowest form that was found with the ligand on that atom, and not the path's own. r²SCAN+rVV10 chose that product, and in RPBE the path's own is lower. Its own record lists a doubt.", "r²SCAN+rVV10": -0.62, "rev-vdW-DF2": -0.64, "RPBE": -0.58, "HSE06-D3(BJ)": -0.67, "ωB97M-V": -0.66}], "agreement": {"margin": 0.03, "all methods but RPBE": {"on_each_member's_sign": {"agree": 2, "disagree": 0}, "on_each_pair's_order": {"agree": 1, "disagree": 0}}, "all methods": {"on_each_member's_sign": {"agree": 2, "disagree": 0}, "on_each_pair's_order": {"agree": 1, "disagree": 0}}, "rev-vdW-DF2 against r²SCAN+rVV10": {"on_each_member's_sign": {"agree": 2, "disagree": 0}, "on_each_pair's_order": {"agree": 1, "disagree": 0}, "mean_difference": -0.02, "mean_absolute_difference_as_percent_of_the_mean_size": 3.7, "mean_absolute_difference_in_changes_between_members_as_percent_of_their_mean_size": 0.0}, "HSE06-D3(BJ) against r²SCAN+rVV10": {"on_each_member's_sign": {"agree": 2, "disagree": 0}, "on_each_pair's_order": {"agree": 1, "disagree": 0}, "mean_difference": -0.01, "mean_absolute_difference_as_percent_of_the_mean_size": 7.3, "mean_absolute_difference_in_changes_between_members_as_percent_of_their_mean_size": 53.3}, "ωB97M-V against r²SCAN+rVV10": {"on_each_member's_sign": {"agree": 2, "disagree": 0}, "on_each_pair's_order": {"agree": 1, "disagree": 0}, "mean_difference": -0.05, "mean_absolute_difference_as_percent_of_the_mean_size": 9.2, "mean_absolute_difference_in_changes_between_members_as_percent_of_their_mean_size": 13.3}, "RPBE against r²SCAN+rVV10": {"on_each_member's_sign": {"agree": 2, "disagree": 0}, "on_each_pair's_order": {"agree": 1, "disagree": 0}, "mean_difference": 0.09, "mean_absolute_difference_as_percent_of_the_mean_size": 16.5, "mean_absolute_difference_in_changes_between_members_as_percent_of_their_mean_size": 66.7}}}]}